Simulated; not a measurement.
{"formula": "TiNb", "space_group": "P2_1/m", "property": "plasma frequency and Fermi velocity", "method": {"name": "r²SCAN", "program": "The DFT code and BoltzTraP2 26.3.1", "known_error": "In our tests on 28 metals, its plasma frequencies missed the measured ones by 13% in the median and were mostly too high, most of all in the magnets Fe and FeSn, at 1.7 and 2.6 times the measured."}, "notes": ["BoltzTraP2 interpolated the bands from 5522 irreducible k-points. The sums over the Fermi surface are at 300 K, without spin–orbit coupling. The plasma frequency is Drude's, unscreened. All electrons are taken to have one mean free path λ, which isn't calculated. Correlations that make electrons heavier are left out.", "These are the figures of the magnetic order that is given, and can change much with that order."], "caution": "The crystal's structure or ground state is in some doubt; see the notes after the results.", "values": {"plasma_frequency_eV": 3.25, "rms_fermi_velocity_1e5_m_per_s": 2.27, "resistivity_times_mean_free_path_1e-16_ohm_m2": 11.8, "lowest_plasma_frequency_eV": 2.97, "highest_plasma_frequency_eV": 3.56, "resistivity_times_mean_free_path_along_best_axis_1e-16_ohm_m2": 10.3, "resistivity_times_mean_free_path_along_worst_axis_1e-16_ohm_m2": 13.9}, "structure": {"cell": {"a": 5.703, "b": 4.609, "c": 8.518, "beta": 109.69}, "sites": [["Ti", "2e", 0.1043, 0.25, 0.4144], ["Ti", "2e", 0.6063, 0.25, 0.4173], ["Ti", "2e", 0.6366, 0.25, 0.0862], ["Nb", "2e", 0.1358, 0.25, 0.7501], ["Nb", "2e", 0.1361, 0.25, 0.0824], ["Nb", "2e", 0.6285, 0.25, 0.7529]], "relaxed_in": "r²SCAN", "starting_structure": "a calculated one from the Open Quantum Materials Database"}, "ground_state": {"method": "r²SCAN", "program": "dft", "energy_above_hull_meV_per_atom": 48, "magnetic_order": "antiferromagnetic", "kind_of_order_is_decided_in_this_method": false}, "notes_on_the_results": {"notes": ["The plasma frequency is 3.56 eV at 4° from a, 3.20 along b and 2.97 at 4° from the normal to the ab plane, with a root mean square of 3.25. On their own k-mesh, these sums have 1.37 states per eV and atom at the Fermi level.", "The resistivity times λ is 10.3 × 10⁻¹⁶ Ω m² at 3° from a, 11.8 along b and 13.9 at 3° from the normal to the ab plane, with a harmonic mean of 11.8.", "The remaining notes are on the crystal's structure and ground state.", "Another structure of this formula, one from OQMD in space group P2_1/m too but with its atoms arranged differently, lies 8 meV per atom below the crystal.", "The magnetic order is undecided, since the lowest states are too close to rank with confidence. DFT often gives a metal weak moments that the real one lacks, so this one's may not be real."]}, "run_times": {"this_property": ["r²SCAN single point with band energies, 21 runs (12 atoms, 420 k-points, spin-polarised): from 1.8 min (bands at 104 k-points) to 5.0 min (bands at 614 k-points) on 16 vCPUs (AMD EPYC), summing to 55 min.", "BoltzTraP2, band interpolation and Boltzmann transport, 4 runs (12 atoms, 24 bands): from 7 s (104 irreducible k-points) to 34 s (1,940 irreducible k-points) on 4 vCPUs (AMD EPYC), summing to 61 s.", "BoltzTraP2, band interpolation and Boltzmann transport (12 atoms, 24 bands, 5,522 irreducible k-points): 1.8 min on 32 vCPUs (AMD EPYC).", "Together these used 16 vCPU-hours."]}}